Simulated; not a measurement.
{"material": "P-31m Ta₂N(0001) on I4/mcm FeSn₂(110)", "family": "joints between two conductors", "design": {"substrate": "FeSn2", "film": "Ta2N", "fit": 1}, "method": "One abrupt interface between two stoichiometric slabs in vacuum, at 0 K, with the film strained to the substrate. Indices are on the axes of each space group's standard setting. Each crystal was relaxed beforehand in r²SCAN+rVV10 in VASP. The learned potential PET-MAD ranked its faces and endings, and with D3 chose the arrangement, and but for magnetic metals and some other magnets set the film's thinning and inner displacements and each slab's far face, which DFT holds as they are. r²SCAN+rVV10 in our DFT code (PAW, 480 eV, dipole correction) relaxed up to 6 Å on each side of the interface, and the same atoms of each slab alone, for up to three pairs of endings. The values are those of the pair with the highest work of separation less the cost of its two cuts, which is the potential's less what the bare slabs gain in DFT.", "check_against_measurements": {"summary": "The works were compared with published values for 30 pairs. The 6 pairs of solid elements, whose values rest on estimated surface energies, were 0.27 J/m² off (root mean square), but the 24 of a metal on a carbide, nitride or boride, mostly measured as liquid drops and then raised by 28% (the median by which the solid metals' calculated surface energies exceed their liquids' measured surface tensions), were 1.3 J/m² too high on average, and their differences hardly beat predicting none (1.15 against 1.26 J/m²). The work functions of 41 faces, nearly all of elements, were 0.31 eV off, and 0.11 eV too low on average. Works between other compounds, and the distance, are unchecked. About a fifth of the library was added after this comparison: most of its magnets, ordered alloys and semimetals, every crystal of over 24 atoms, and those with Pr, Nd or a noble gas.", "properties": {"work of separation": {"bar": "missed, with an error in a change of 1.18 J/m², against a bar of 0.45 and 1.44 for predicting no change", "least_change_taken_as_resolved": "1.45 J/m²"}, "contact potential": {"bar": "missed, with an error in a change of 0.41 eV, against a bar of 0.30 and 0.82 for predicting no change", "least_change_taken_as_resolved": "0.45 eV"}}}, "warnings": ["r²SCAN often makes a magnetic metal's moments too large, as it may FeSn₂'s.", "Nothing tests how far the two crystals would react in time, or whether this interface could be grown. Other faces, endings or oxygen contents can give very different values."], "substrate": {"formula": "FeSn2", "space_group": "I4/mcm", "lattice_lengths_A": [6.555, 6.555, 5.298], "face": "(110)", "cells_in_the_ending": 1, "outer_planes_before_relaxing": "Sn₂, Fe₄ at 0.8 Å, Sn₂ at 1.6 Å", "on_the_relaxed_bare_face": "each element's outermost atom lies at a depth of 0.0 Å for Sn and 1.0 Å for Fe", "space_group_note": "The group is that without the spins. The cell was relaxed in a magnetic order of lower symmetry.", "bare_work_function_eV": 4.48}, "film": {"formula": "Ta2N", "space_group": "P-31m", "lattice_lengths_A": [5.279, 5.279, 4.923], "face": "(0001)", "cells_in_the_ending": 1, "outer_planes_before_relaxing": "Ta₃, N at 1.2 Å, Ta₃ at 2.4 Å", "on_the_relaxed_bare_face": "each element's outermost atom lies at a depth of 0.0 Å for Ta and 1.1 Å for N", "note": "The lattice lengths are the unstrained crystal's, and the bare levels the strained film's.", "bare_work_function_eV": 4.9}, "fit": "2 cells of Ta₂N(0001) on 1 of FeSn₂(110), with [11-20] along [001], in 49.1 Å² and 90 atoms; the film is strained by +1.4% and +0.4% in the plane and −0.9% along its normal", "values": {"work_of_separation_J_per_m2": 3.67, "shortest_distance_across_A": 2.72, "contact_potential_eV": 0.41}, "standard_errors": {}, "definitions": {"work_of_separation_J_per_m2": "The energy to part the interface into two relaxed slabs, with the film still strained.", "shortest_distance_across_A": "The shortest distance between an atom of the substrate and one of the film.", "contact_potential_eV": "The film's work function less the substrate's, on the bare faces that join."}, "search": ["the learned potential PET-MAD, with D3's dispersion, relaxed 72 placings of 9 pairs of endings, and has a work of separation of 4.57 J/m² for this one", "FeSn₂ ends, before relaxing and in one cell of its face, in Sn₂, Fe₄ at 0.8 Å, Sn₂ at 1.6 Å", "Ta₂N ends, before relaxing and in one cell of its face, in Ta₃, N at 1.2 Å, Ta₃ at 2.4 Å", "the potential has no spin, and was given Cr in place of Fe", "in the search, magnetic FeSn₂ kept its bulk's structure throughout"], "other_endings": ["in the same DFT with FeSn₂ ending in Sn₄, Sn₂ at 1.5 Å, Fe₄ at 2.3 Å, which ranks 0.72 J/m² behind: contact potential +0.37 eV and work of separation 3.06 J/m², with a bare work function of 4.52 eV for FeSn₂ and Ta–Sn nearest across (its joined cell's furthest atom, of Sn, moved 0.28 Å)", "in the same DFT with Ta₂N ending in N, Ta₃ at 1.2 Å, N at 2.5 Å (the cut goes through a plane of N₂, and leaves it partly filled, with N), which ranks 1.00 J/m² behind: contact potential +0.35 eV and work of separation 2.47 J/m², with a bare work function of 4.83 eV for Ta₂N and N–Fe nearest across (its joined cell's furthest atom, of Fe, moved 0.29 Å)"], "bonding": "shortest distance across 2.72 Å (Ta–Sn, the film's atom first); contacts within 1.17 times their covalent radii and 0.7 Å of both atoms' shortest: Ta–Sn 20.4 per nm² at 2.72–3.19 Å, Ta–Fe 32.6 per nm² at 2.85–3.53 Å", "magnetism": ["bulk FeSn₂ is antiferromagnetic, with 2.4 µB on Fe, which came lowest from 7 collinear starts in VASP's r²SCAN before it was relaxed, by 20 meV for each magnetic atom; longer and non-collinear orders weren't tried, and the real crystal's may differ", "in our DFT code's spheres, which differ from VASP's, its magnetic atoms nearest the interface have 2.6 to 2.7 µB on Fe, against 2.7 µB on Fe at the bare face; inside the slab they have 2.5 µB on Fe", "FeSn₂'s cells are counted as magnetic ones, and its slab's moments needn't cancel", "with spins started as in the bulk, the joined cell has 0.0 µB, and its parts 0.0"], "moments_of_the_structures_atoms_bohr_magnetons": [0.05, 0.05, -0.05, -0.05, -0.0, 0.0, 2.57, 2.57, -2.57, -2.57, 0.0, -0.0, 0.0, 0.0, -0.0, -0.0, -0.0, 0.0, 2.47, 2.48, -2.47, -2.48, -0.0, 0.0, -0.0, -0.0, 0.0, 0.0, 0.0, -0.0, 2.68, 2.65, -2.68, -2.65, 0.0, -0.0, -0.0, 0.0, 0.0, -0.0, -0.0, -0.0, 0.0, 0.0, 0.0, 0.0, 0.0, 0.0, -0.0, -0.0, -0.0, -0.01, -0.0, -0.0, -0.0, 0.0, 0.01, 0.0, 0.0, -0.0, -0.01, 0.01, -0.0, 0.0, -0.0, -0.0, 0.0, 0.0, 0.0, -0.0, -0.0, -0.0, -0.0, -0.0, -0.0, 0.0, 0.0, 0.0, 0.01, 0.0, 0.0, 0.0, -0.0, -0.01, -0.0, -0.0, 0.0, 0.01, -0.01, 0.0], "structure": {"cell_A": [[5.298, 0.0, 0.0], [0.0, 9.27, 0.0], [0.0, 0.0, 40.32]], "symbols": "Sn Sn Sn Sn Sn Sn Fe Fe Fe Fe Sn Sn Sn Sn Sn Sn Sn Sn Fe Fe Fe Fe Sn Sn Sn Sn Sn Sn Sn Sn Fe Fe Fe Fe Sn Sn N N Ta Ta Ta N Ta Ta Ta N N Ta Ta Ta N Ta Ta Ta N N Ta Ta Ta N Ta Ta Ta N N Ta Ta Ta N Ta Ta Ta N N Ta Ta Ta N Ta Ta Ta N N Ta Ta Ta N Ta Ta Ta", "substrate_atoms": 36, "positions_from_the_learned_potential_A": [[2.65, 3.81, 6.53], [0.0, 5.46, 6.53], [0.0, 8.45, 6.53], [2.65, 0.82, 6.53], [0.0, 2.32, 8.02], [2.65, 6.95, 8.02], [1.32, 0.0, 8.84], [3.97, 0.0, 8.84], [3.97, 4.63, 8.84], [1.32, 4.63, 8.84], [2.65, 2.32, 9.67], [0.0, 6.95, 9.67], [2.65, 8.45, 11.16], [0.0, 0.82, 11.16], [0.0, 3.81, 11.16], [2.65, 5.46, 11.16], [0.0, 6.95, 12.65], [2.65, 2.32, 12.65], [1.32, 4.63, 13.48], [3.97, 4.63, 13.48], [3.97, 0.0, 13.48], [1.32, 0.0, 13.48], [2.65, 6.95, 14.3], [0.0, 2.32, 14.3], [2.65, 3.81, 15.8], [0.0, 5.46, 15.8], [0.0, 8.45, 15.8], [2.65, 0.82, 15.8], [0.0, 2.32, 17.29], [2.65, 6.95, 17.29], [1.32, 0.0, 18.11], [3.97, 0.0, 18.11], [3.97, 4.63, 18.11], [1.32, 4.63, 18.11], [2.65, 2.32, 18.94], [0.0, 6.95, 18.94], [4.55, 6.61, 33.79], [1.9, 5.07, 33.79], [1.06, 3.52, 32.88], [1.0, 6.58, 32.87], [3.65, 5.11, 32.87], [1.91, 8.16, 31.66], [2.79, 3.52, 30.48], [0.14, 5.07, 30.48], [2.79, 6.61, 30.48], [4.56, 6.61, 29.25], [1.91, 5.07, 29.25], [1.03, 3.52, 28.01], [1.02, 6.61, 28.01], [3.67, 5.07, 28.01], [1.91, 8.16, 26.81], [2.79, 3.5, 25.6], [0.14, 5.06, 25.61], [2.79, 6.61, 25.61], [4.6, 6.62, 24.37], [1.89, 5.05, 24.39], [1.01, 3.48, 23.12], [1.07, 6.54, 23.03], [3.71, 5.02, 23.25], [1.87, 8.14, 21.91], [2.63, 4.03, 20.93], [0.04, 5.07, 20.79], [2.66, 6.79, 20.37], [1.9, 1.97, 33.79], [4.55, 0.43, 33.79], [3.71, 8.16, 32.88], [3.65, 1.94, 32.87], [1.0, 0.47, 32.87], [4.56, 3.52, 31.66], [0.14, 8.16, 30.48], [2.79, 0.43, 30.48], [0.14, 1.97, 30.48], [1.91, 1.98, 29.25], [4.56, 0.44, 29.25], [3.68, 8.16, 28.01], [3.67, 1.97, 28.01], [1.02, 0.44, 28.01], [4.56, 3.52, 26.81], [0.14, 8.14, 25.6], [2.79, 0.43, 25.61], [0.14, 1.98, 25.61], [1.95, 1.99, 24.37], [4.54, 0.41, 24.39], [3.66, 8.11, 23.12], [3.72, 1.9, 23.03], [1.06, 0.39, 23.25], [4.52, 3.5, 21.92], [5.28, 8.67, 20.93], [2.69, 0.43, 20.79], [0.01, 2.15, 20.37]], "relaxed_positions_A": [[2.65, 3.81, 6.53], [0.0, 5.46, 6.53], [0.0, 8.45, 6.53], [2.65, 0.82, 6.53], [0.0, 2.32, 8.02], [2.65, 6.95, 8.02], [1.32, 0.0, 8.84], [3.97, 0.0, 8.84], [3.97, 4.63, 8.84], [1.32, 4.63, 8.84], [2.65, 2.32, 9.67], [0.0, 6.95, 9.67], [2.65, 8.45, 11.16], [0.0, 0.82, 11.16], [0.0, 3.81, 11.16], [2.65, 5.46, 11.16], [0.0, 6.95, 12.65], [2.65, 2.32, 12.65], [1.32, 4.63, 13.48], [3.97, 4.63, 13.48], [3.97, 0.0, 13.48], [1.32, 0.0, 13.48], [2.65, 6.95, 14.3], [-0.0, 2.32, 14.3], [2.65, 3.83, 15.81], [-0.0, 5.43, 15.8], [-0.0, 8.46, 15.81], [2.65, 0.8, 15.8], [0.0, 2.3, 17.31], [2.65, 6.94, 17.31], [1.32, -0.03, 18.26], [3.97, -0.03, 18.29], [3.97, 4.61, 18.26], [1.32, 4.6, 18.29], [2.65, 2.29, 18.66], [0.0, 6.93, 18.66], [4.55, 6.61, 33.76], [1.9, 5.07, 33.76], [1.06, 3.53, 32.85], [1.0, 6.58, 32.84], [3.65, 5.11, 32.84], [1.91, 8.16, 31.63], [2.79, 3.53, 30.44], [0.14, 5.07, 30.45], [2.79, 6.61, 30.45], [4.56, 6.62, 29.22], [1.91, 5.08, 29.22], [1.03, 3.53, 27.98], [1.02, 6.61, 27.98], [3.67, 5.08, 27.98], [1.91, 8.16, 26.78], [2.8, 3.5, 25.57], [0.16, 5.05, 25.57], [2.8, 6.6, 25.59], [4.59, 6.62, 24.34], [1.9, 5.06, 24.34], [1.01, 3.49, 23.08], [1.06, 6.58, 23.04], [3.69, 5.06, 23.17], [1.88, 8.18, 21.89], [2.64, 3.92, 20.84], [0.05, 5.18, 20.77], [2.67, 6.79, 20.41], [1.9, 1.98, 33.76], [4.55, 0.44, 33.76], [3.71, 8.16, 32.85], [3.65, 1.95, 32.84], [1.0, 0.48, 32.84], [4.56, 3.53, 31.63], [0.14, 8.16, 30.44], [2.79, 0.44, 30.45], [0.14, 1.98, 30.45], [1.91, 1.98, 29.22], [4.56, 0.44, 29.22], [3.68, 8.16, 27.98], [3.67, 1.98, 27.98], [1.02, 0.44, 27.98], [4.56, 3.53, 26.78], [0.15, 8.14, 25.57], [2.8, 0.42, 25.57], [0.15, 1.97, 25.59], [1.94, 1.99, 24.34], [4.54, 0.43, 24.34], [3.66, 8.13, 23.08], [3.71, 1.95, 23.04], [1.04, 0.42, 23.17], [4.53, 3.55, 21.89], [5.29, 8.55, 20.84], [2.7, 0.55, 20.77], [0.02, 2.16, 20.41]], "largest_force_eV_per_A": 0.069}, "run_times": ["structure search with the learned potential PET-MAD and D3 (90 atoms): 171 s on 16 vCPUs (Intel Xeon).", "r²SCAN+rVV10 relaxation of a slab in our DFT code, 7 runs (36 to 90 atoms): 67 to 2,142 s each on 16 vCPUs (AMD EPYC, Intel Xeon).", "r²SCAN+rVV10 single point of a slab in our DFT code, 3 runs (90 atoms): 187 to 710 s each on 60 vCPUs (AMD EPYC, Intel Xeon).", "r²SCAN+rVV10 single point of a slab in our DFT code, 4 runs (36 to 54 atoms): 51 to 101 s each on 16 vCPUs (AMD EPYC, Intel Xeon)."]}